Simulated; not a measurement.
{"formula": "BaSrAu", "space_group": "P3m1", "property": "one free layer's structure and bands, and the energy to peel it off the crystal", "method": {"name": "r²SCAN+rVV10", "program": "dft", "known_error": "In our tests its exfoliation energies lay within the wide scatter of measurements for three crystals and 35% under the one measurement for a fourth, and of gapless layers only graphene has been compared, whose work function it put 0.3 eV too low."}, "notes": ["The layer's values leave out spin–orbit coupling.", "The layer was relaxed with about 14 Å of vacuum between its images, keeping its symmetry, and wasn't tested for distortions or unstable vibrations. Its cell is converged to about 0.3% by its stress, with any steps made between relaxations in fixed cells.", "The space group and the ground state are the bulk crystal's, as are the sizes of the errors in the later notes, though their warnings about the method hold for the layer too."], "caution": "Some of these results are doubtful; see the notes after them.", "structure": {"free_layer": {"layer_group_in_its_standard_setting": "p3m1", "cell": {"a": 4.647, "b": 4.647, "gamma": 120.0}, "columns": ["element", "x", "y", "height_Å"], "atoms": [["Ba", 0.0, 0.0, -1.667], ["Sr", 0.6667, 0.3333, 1.667], ["Au", 0.3333, 0.6667, 0.096]], "relaxed_in": "r²SCAN+rVV10"}, "bulk_crystal": {"cell": {"a": 4.595, "c": 7.372}, "sites": [["Ba", "1a", 0, 0, 0], ["Sr", "1b", "1/3", "2/3", 0.4739], ["Au", "1c", "2/3", "1/3", 0.2497]], "relaxed_in": "r²SCAN+rVV10", "starting_structure": "a calculated one from the Alexandria database"}}, "values": {"exfoliation_energy_meV_per_Å2": 31.2, "exfoliation_energy_meV_per_atom": 190, "exfoliation_energy_from_a_better_stacking_meV_per_Å2": 32.0, "layer_band_gap_eV": 0.0, "layer_states_at_fermi_level_per_eV_per_atom": 0.58, "layer_work_function_eV": 2.84, "layer_magnetic_order": "none", "layer_thickness_between_outermost_nuclei_Å": 3.33, "layer_strain_when_freed_percent": 1.1, "layer_spacing_in_the_crystal_Å": 7.37, "shortest_contact_between_layers_Å": 4.7}, "ground_state": {"method": "r²SCAN+rVV10", "program": "dft", "energy_above_hull_meV_per_atom": 51, "magnetic_order": "ferromagnetic", "kind_of_order_is_decided_in_this_method": false}, "notes_on_the_results": {"notes": ["Those differ slightly, which adds to the error of any difference between the runs, and can by itself fail a check.", "By an estimate from runs of rigid layers, the crystal would gain 0.8 meV/Å² by sliding its layers to another stacking.", "The crystal's moments died in the free layer, and its values are without them. A run can lose moments even where they would lower its energy, so the layer may still be magnetic.", "The shortest contact between the crystal's layers is Ba–Sr, which may be partly a chemical bond, unlike those in the van der Waals crystals of our tests.", "The remaining notes are on the crystal's structure and ground state.", "Another structure of this formula, one built by analogy with a form of SrCaAu, in space group Pbca, lies 40 meV per atom below the crystal.", "The magnetic order is undecided, since no order with opposed spins was tried. DFT often gives a metal weak moments that the real one lacks, so this one's may not be real."]}, "run_times": {"this_property": ["r²SCAN+rVV10 single point, 3 runs (3 atoms, 1,296 k-points, spin-polarised): 53 s to 6.8 min each on 4 vCPUs, summing to 10 min.", "r²SCAN+rVV10 single point, 2 runs (3 atoms, 1,296 k-points, spin-polarised): 29 to 87 s each on 16 vCPUs (AMD EPYC).", "r²SCAN+rVV10 single point, 4 runs (3 atoms, 144 k-points, cell with vacuum): from 19 s to 2.1 min (spin-polarised) on 4 vCPUs, summing to 4.5 min.", "r²SCAN+rVV10 relaxation in a fixed cell, 3 runs (3 atoms, 144 k-points, cell with vacuum, 3 steps): 47 to 98 s each on 4 vCPUs, summing to 3.2 min.", "r²SCAN+rVV10 single point with band energies (3 atoms, 144 k-points, bands at 95 k-points, cell with vacuum): 38 s on 4 vCPUs (AMD EPYC).", "Together these used 1.8 vCPU-hours."]}}